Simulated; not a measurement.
{"formula": "CuSbOSe", "space_group": "Aem2", "property": "band gap under pressure", "method": {"name": "r²SCAN, from cells of slightly less and more volume with the shape and atoms relaxed, at 0 K", "program": "dft", "known_error": "In our tests of r²SCAN on nine mostly stiff crystals without moments, the gap's dE/d ln V was on average 1.0 eV from the measured one and its dE/dP 7 meV per GPa, though a soft crystal's error per GPa can be many times that."}, "notes": ["The slopes leave out spin–orbit coupling, which can change them.", "The remaining notes are on the crystal's structure and ground state.", "r²SCAN puts Cu's and Ag's filled d levels too high, so such a compound's gap is typically 0.6 to 1.1 eV too narrow, and can close."], "caution": "Some of these results are doubtful; see the notes after them.", "structure": {"cell": {"a": 8.858, "b": 5.559, "c": 5.834}, "sites": [["Cu", "4a", 0, 0, 0], ["Sb", "4c", 0.3662, 0.25, 0.1527], ["O", "4b", 0.5, 0, 0.5019], ["Se", "4c", 0.1693, 0.25, 0.7833]], "relaxed_in": "r²SCAN", "starting_structure": "a calculated one from the Open Quantum Materials Database"}, "values": {"gap_slope_with_pressure_meV_per_GPa": -81.7, "gap_slope_with_log_volume_eV": 2.41, "least_direct_gap_slope_with_log_volume_eV": 0.51, "hydrostatic_bulk_modulus_GPa": 29.5}, "ground_state": {"method": "r²SCAN", "program": "dft", "energy_above_hull_meV_per_atom": 73, "band_gap_eV": 0.82, "band_gap_with_spin_orbit_eV": 0.8, "magnetic_order": "none"}, "notes_on_the_results": {"notes": ["With 2% less and more volume (steps of 0.02 in ln V), and the shape and atoms relaxed, the pressure changes by +0.61 and −0.57 GPa, which is a bulk modulus of 29.5 GPa. Each 1% of volume changes a by 0.15%, b by 0.22% and c by 0.63%.", "The r²SCAN gap changes by −47 meV when squeezed and by +50 meV when stretched, so dE/d ln V is 2.41 eV and dE/dP is −81.7 meV per GPa.", "The least direct gap changes by −7 meV when squeezed and by +14 meV when stretched, so its dE/d ln V is 0.51 eV and its dE/dP is −17.1 meV per GPa. The two sides differ, so that slope is rough.", "Its elastic constants didn't settle whether the structure is mechanically stable, and these results are for it with its symmetry kept.", "A slope of under 1 eV in the volume is within the method's error, so even its sign is unsure."]}, "run_times": {"this_property": ["r²SCAN relaxation in a fixed cell, 6 runs (8 atoms, 300 k-points): from 13 s (2 steps) to 22 s (5 steps) on 16 vCPUs (AMD EPYC), summing to 1.7 min.", "r²SCAN single point with band energies, 3 runs (8 atoms, bands at 57 k-points): from 18 s (64 k-points) to 21 s (192 k-points) on 4 vCPUs (AMD EPYC), summing to 58 s.", "Together these used 31 vCPU-minutes."]}}